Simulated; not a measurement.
{"formula": "TaS2", "space_group": "R-3m", "property": "Raman spectrum", "method": {"name": "harmonic modes at Γ, from force constants by displacements in r²SCAN+rVV10", "program": "The DFT code, with our own scripts for the modes and their symmetries", "known_error": "In our tests on 8 metals, half of 23 measured Raman lines were met within 2.1%, but three were 13 to 15% off."}, "notes": ["The lines' areas aren't calculated.", "The k-points can move a metal's low modes far: in our tests a denser mesh raised one by half in one metal, and made a large imaginary one real in another.", "The values leave out spin–orbit coupling."], "caution": "Some of these results are doubtful; see the notes after them.", "values": {"lines_allowed_by_symmetry": 6, "strongest_line_cm-1": null, "strongest_line_percent_of_area": null, "strongest_line_efficiency_1e-9_per_cm_per_sr": null, "total_efficiency_1e-9_per_cm_per_sr": null, "lines": [{"frequency_cm-1": 22, "symmetry": "Eg", "kinetic_energy_and_motion": "Ta 75%, S 25%"}, {"frequency_cm-1": 46, "symmetry": "A1g", "kinetic_energy_and_motion": "Ta 76%, S 24%"}, {"frequency_cm-1": 221, "symmetry": "Eg", "kinetic_energy_and_motion": "S 75%, Ta 25%; stretches Ta–S"}, {"frequency_cm-1": 269, "symmetry": "Eg", "kinetic_energy_and_motion": "S 100%"}, {"frequency_cm-1": 380, "symmetry": "A1g", "kinetic_energy_and_motion": "S 99%; stretches Ta–S"}, {"frequency_cm-1": 386, "symmetry": "A1g", "kinetic_energy_and_motion": "S 77%, Ta 23%; stretches Ta–S"}], "optical_modes_by_where_symmetry_allows_them": {"Raman": "3A1g + 3Eg", "infrared": "2A2u + 2Eu"}}, "structure": {"cell": {"a": 3.365, "c": 36.175}, "sites": [["Ta", "6c", 0, 0, 0.0824], ["S", "6c", 0, 0, 0.2088], ["S", "6c", 0, 0, 0.3738]], "relaxed_in": "r²SCAN+rVV10", "starting_structure": "a calculated one from the Materials Project"}, "ground_state": {"method": "r²SCAN+rVV10", "program": "dft", "energy_above_hull_meV_per_atom": 26, "magnetic_order": "none"}, "notes_on_the_results": {"notes": ["In r²SCAN+rVV10 the crystal has no gap, so any laser would be in resonance.", "A separate calculation of its harmonic spectrum, by frozen waves, found no imaginary mode at its own wavevectors.", "The remaining notes are on the crystal's structure and ground state.", "The crystal lies 26 meV per atom above another structure of this formula, a measured one (COD 9007815) in space group P6_3/mmc."]}, "run_times": {"this_property": ["r²SCAN+rVV10 finite-difference Γ-point phonons with their ground state (6 atoms, 1,024 k-points): 1.9 min on 16 vCPUs (AMD EPYC)."]}}